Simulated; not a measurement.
{"formula": "SrInAlGe2", "space_group": "P3m1", "property": "relaxed structure and formation energy", "method": {"name": "r²SCAN", "program": "dft", "known_error": "On alloys and other crystals with few anions or none in our tests, it missed measured formation enthalpies by 0.05 eV per atom and volumes by 1.5% on average. Its competing phases and elements may have used any of our builds. Put on one zero, their energies agreed within 0.13 meV per atom in nine of ten, but about one magnetic run in fifty ended in another state."}, "notes": ["A learned potential took the relaxation's first steps, and DFT finished it. No distortion of lower symmetry was looked for, except any that an order of spins or orbitals brings, so the crystal may be unstable against one.", "The hull is built from a list of measured and predicted phases of these elements, in the same method. Most of those were relaxed by a learned potential and then loosely by DFT, which in a few left the potential's cell as it was.", "The states at the Fermi level are averaged over about 0.1 eV.", "A label such as Ge1 counts that element's sites, in the structure's order.", "Our list of phases has no other structure of this formula, so none was compared."], "structure": {"cell": {"a": 4.375, "c": 7.55}, "sites": [["Sr", "1a", 0, 0, 0], ["In", "1b", "1/3", "2/3", 0.3723], ["Al", "1c", "2/3", "1/3", 0.6337], ["Ge", "1b", "1/3", "2/3", 0.7392], ["Ge", "1c", "2/3", "1/3", 0.2648]], "relaxed_in": "r²SCAN", "before_relaxation": {"source": "a calculated one from the Open Quantum Materials Database", "space_group": "P3m1", "cell": {"a": 4.41, "c": 7.53}, "sites": [["Sr", "1a", 0, 0, 0], ["In", "1b", "1/3", "2/3", 0.3717], ["Al", "1c", "2/3", "1/3", 0.6369], ["Ge", "1b", "1/3", "2/3", 0.7433], ["Ge", "1c", "2/3", "1/3", 0.2601]]}}, "values": {"formation_energy_eV_per_atom": -0.414, "energy_above_hull_meV_per_atom": 36, "cohesive_energy_eV_per_atom": 3.52, "band_gap_eV": 0.0, "states_at_fermi_level_per_eV_per_atom": 0.07, "unenhanced_sommerfeld_coefficient_mJ_per_K2_per_mol_of_atoms": 0.16, "density_g_per_cm3": 4.97, "volume_Å3_per_atom": 25.03, "magnetic_order": "none", "dimensions_of_bonding": 3, "is_polar": true, "nearest_neighbours_Å": {"Al–Ge": 2.65, "In–Ge": 2.65, "Sr–Ge": 3.2}, "neighbours": {"Sr": "6 Ge (3 at 3.20 and 3 at 3.22 Å) and 3 Al at 3.75 Å", "In": "4 Ge (3 at 2.65 and 1 at 2.77 Å) and 3 Al at 3.21 Å", "Al": "4 Ge (3 at 2.65 and 1 at 2.79 Å), 3 In at 3.21 Å and 3 Sr at 3.75 Å", "Ge1": "3 Al at 2.65 Å, 1 In at 2.77 Å and 3 Sr at 3.20 Å", "Ge2": "3 In at 2.65 Å, 1 Al at 2.79 Å and 3 Sr at 3.22 Å"}, "shortest_distances_of_other_pairs_Å": {"Sr–In": 3.78}, "lowest_mixture_of_other_formulas": [{"formula": "SrAl2Ge2", "space_group": "P-3m1", "share_of_atoms": 0.5, "formation_energy_eV_per_atom": -0.489, "structure_is_from": "the Materials Project"}, {"formula": "SrIn2Ge2", "space_group": "P-3m1", "share_of_atoms": 0.5, "formation_energy_eV_per_atom": -0.412, "structure_is_by_analogy": true}], "energy_above_that_mixture_meV_per_atom": 36}, "notes_on_the_results": {"notes": ["The formation energy is relative to fcc Sr (ferromagnetic in r²SCAN, unlike the real metal; the moments lower that metal by about 8 meV per Sr atom), tetragonal In, fcc Al and diamond Ge.", "No moments survive from a start with parallel spins.", "It has no gap, as the valence and conduction bands overlap, by at least 0.54 eV."]}, "run_times": {"relaxation_and_ground_state": ["The learned potential PET-MAD, first guess at the structure, which DFT may not use (5 atoms): 9 s on 4 vCPUs (AMD EPYC).", "r²SCAN single point, 4 runs (5 atoms): from 7 s (81 k-points, spin-polarised) to 14 s (847 k-points) on 4 vCPUs (AMD EPYC), summing to 43 s.", "r²SCAN relaxation (5 atoms, 375 k-points, 5 steps): 15 s on 4 vCPUs (AMD EPYC).", "r²SCAN single point with band energies, 3 runs (5 atoms, 450 k-points): from 10 s (bands at 13 k-points) to 28 s (bands at 202 k-points) on 4 vCPUs (AMD EPYC), summing to 48 s.", "r²SCAN single point with band energies (5 atoms, 450 k-points, bands at 738 k-points): 14 s on 16 vCPUs (AMD EPYC).", "Together these used 11 vCPU-minutes."]}}